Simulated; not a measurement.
{"formula": "Sr3Fe2NbO9", "space_group": "P-3m1", "property": "lattice thermal conductivity", "of": {"temperature_K": 300}, "method": {"name": "harmonic phonons by finite displacements in r²SCAN+U", "program": "Our DFT code for the forces and phonopy 4.13 for the interpolation, with our own scripts for the force constants and sums", "known_error": "In our tests of r²SCAN, 11 of 136 crystals with a measured structure had an imaginary mode, and in 7 crystals whose lowest mode was at 20i to 73i cm⁻¹, VASP's lay within 9 cm⁻¹ of it."}, "notes": ["The electrons are smeared by 0.15 eV, which weakens any anomaly that comes from the Fermi surface.", "r²SCAN can invent an imaginary mode in a magnetic metal: in our test it gave a stable ferromagnet (hcp Co) a large one, in two programs.", "The k-points can move a metal's low modes far: in our tests a denser mesh raised one by half in one metal, and made a large imaginary one real in another.", "The remaining notes are on the crystal's structure and ground state.", "r²SCAN+U can choose the wrong magnetic order, or give one to a crystal that really has none."], "caution": "Some of these results are doubtful; see the notes after them.", "structure": {"cell": {"a": 5.559, "c": 6.838}, "sites": [["Sr", "1a", 0, 0, 0], ["Sr", "2d", "1/3", "2/3", 0.3216], ["Fe", "2d", "1/3", "2/3", 0.8391], ["Nb", "1b", 0, 0, 0.5], ["O", "3e", 0.5, 0, 0], ["O", "6i", 0.1668, 0.8332, 0.667]], "relaxed_in": "r²SCAN+U (U = 2.5 eV on Fe)", "starting_structure": "a calculated one from the Alexandria database"}, "values": {"conductivity_W_per_m_K": null}, "ground_state": {"method": "r²SCAN+U", "program": "our DFT code", "energy_above_hull_meV_per_atom": 13, "magnetic_order": "ferromagnetic", "kind_of_order_is_decided_in_this_method": false}, "notes_on_the_results": {"notes": ["No conductivity was calculated, since the Boltzmann equation needs every phonon to be real.", "The imaginary modes weren't calculated again with more k-points, although too few can make one where the bands are steep.", "There are imaginary modes at 2 of the 4 wavevectors that were calculated. The lowest calculated mode is 88i cm⁻¹ at A. It has 100% of its kinetic energy on O. O moves furthest. So the crystal, as calculated, would distort at 0 K, unless zero-point motion prevents it. Heat can make such a structure stable, which harmonic phonons can't show.", "The remaining notes are on the crystal's structure and ground state.", "The magnetic order is undecided, since the lowest states are too close to rank with confidence.", "The Fe ions lie on a symmetry axis and, by a rough count from the net moment, may have their d level partly filled, and no run started from a Jahn–Teller distortion that alternates from ion to ion. So r²SCAN+U could have missed a gap that needs such a distortion, or an order of the orbitals or charges.", "The crystal comes out as a metal with its U, which suits insulators: a U favours moments, and an order of charges or orbitals that would open a gap can be missed."]}, "run_times": {"this_property": ["Our DFT code, r²SCAN+U single point, 57 runs (spin-polarised): from 14 s (15 atoms, 288 k-points) to 1.8 min (30 atoms, 144 k-points) on 16 vCPUs (AMD EPYC), summing to 70 min.", "phonopy, phonon spectrum and thermal properties from given force constants (15 atoms): 2 s on 4 vCPUs (AMD EPYC).", "phonopy, phonon density of states from given force constants (15 atoms): 2 s on 4 vCPUs (AMD EPYC).", "Together these used 19 vCPU-hours."]}}